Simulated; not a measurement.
{"formula": "CaSc5Pd6", "space_group": "Cmmm", "property": "electric field gradients and quadrupole couplings", "method": {"name": "r²SCAN", "program": "our DFT code", "known_error": "In our tests on 74 crystals, 83 quadrupole couplings of various elements lay typically 10% from the measured ones, and within 25% four times in five, though small ones can be far off."}, "notes": ["The gradients are for atoms at rest. Vzz is the tensor's principal value of largest size. A coupling is the size of eQVzz/h, for the isotope's tabulated quadrupole moment Q (Stone, IAEA, INDC(NDS)-0833, 2021). A site's number counts its element's sites in the structure's order."], "caution": "Some of these results are doubtful; see the notes after them.", "structure": {"cell": {"a": 4.684, "b": 14.151, "c": 6.659}, "sites": [["Ca", "2a", 0, 0, 0], ["Sc", "2d", 0, 0, 0.5], ["Sc", "4i", 0, 0.333, 0], ["Sc", "4j", 0, 0.334, 0.5], ["Pd", "4l", 0, 0.5, 0.2709], ["Pd", "8n", 0, 0.1752, 0.2563]], "relaxed_in": "r²SCAN", "starting_structure": "a calculated one from the Alexandria database"}, "values": {"sites": {"Ca": {"Vzz_1e21_V_per_m2": null}, "Sc1": {"Vzz_1e21_V_per_m2": -1.87, "asymmetry": 0.68, "Vzz_axis": "along a", "isotope": "45Sc", "quadrupole_coupling_size_MHz": 9.96, "highest_NQR_line_MHz": 2.03}, "Sc2": {"Vzz_1e21_V_per_m2": -0.85, "asymmetry": 0.03, "Vzz_axis": "along c", "isotope": "45Sc", "quadrupole_coupling_size_MHz": 4.5, "highest_NQR_line_MHz": 0.965}, "Sc3": {"Vzz_1e21_V_per_m2": 0.49, "asymmetry": 0.63, "Vzz_axis": "along a", "isotope": "45Sc", "quadrupole_coupling_size_MHz": 2.59, "highest_NQR_line_MHz": 0.532}, "Pd1": {"Vzz_1e21_V_per_m2": 3.32, "asymmetry": 0.12, "isotope": "105Pd", "quadrupole_coupling_size_MHz": 53.0, "highest_NQR_line_MHz": 15.8}, "Pd2": {"Vzz_1e21_V_per_m2": 2.59, "asymmetry": 0.43, "isotope": "105Pd", "quadrupole_coupling_size_MHz": 41.4, "highest_NQR_line_MHz": 12.0}}}, "ground_state": {"method": "r²SCAN", "program": "our DFT code", "energy_above_hull_meV_per_atom": 21, "magnetic_order": "none"}, "notes_on_the_results": {"notes": ["In 10²¹ V/m², Vzz comes out as +0.05 (asymmetry 0.17) at Ca. That isn't given as a value, since it changes much with the k-points.", "At Sc2, a coarser mesh of k-points changes the gradient by 8%.", "At Sc3, a coarser mesh of k-points changes the gradient by 8%.", "The gradient at Pd1 and Pd2 is what is left of large parts that cancel. In our repeats of gradients over 0.3 × 10²¹ V/m² that passed our other checks, our DFT code's and VASP's sizes differed by over a quarter at 3 of 36 sites of Pd and 12 of 55 of Pt.", "At Pd1 and Pd2, a coarser mesh of k-points may change the gradient by up to a quarter, or by 0.04 × 10²¹ V/m² where it is small."]}, "run_times": {"this_property": ["Our DFT code, r²SCAN single point with electric field gradients, 2 runs (12 atoms): 10 s (432 k-points) and 20 s (900 k-points) on 16 vCPUs (AMD EPYC)."]}}